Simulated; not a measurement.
{"formula": "MgHg2Cd2Te5", "space_group": "I-4m2", "property": "second-order optical susceptibility", "method": {"name": "r²SCAN perturbation theory to third order, for the electrons at low frequency with the ions held, on the structure from r²SCAN+rVV10", "program": "The DFT code, with our own scripts for the figures over directions", "known_error": "The error of these figures isn't known, since our tests against measurement counted no such run."}, "notes": ["The response has local fields but no excitons, and keeps r²SCAN's own gap, which is about 0.7 eV on its k-mesh, though a mesh can miss the band edges.", "If spin–orbit coupling, which this response leaves out, makes the real gap narrower than r²SCAN's is without it, the electrons' response is probably larger, and if it closes or inverts the gap these values don't hold.", "The remaining notes are on the crystal's structure and ground state.", "The ground state's two gaps alone don't show whether spin–orbit coupling has inverted the bands.", "Without spin–orbit coupling, a narrow gap in r²SCAN+rVV10 of a compound of Sb, Te, Hg or Tl can be too wide as well as too narrow.", "With spin–orbit coupling a gap in r²SCAN+rVV10 is usually too narrow, unless the bands are inverted, so it needn't be nearer the real one than the gap without."], "caution": "Some of these results are doubtful; see the notes after them.", "structure": {"cell": {"a": 4.606, "c": 32.434}, "sites": [["Mg", "2a", 0, 0, 0], ["Hg", "4e", 0, 0, 0.1997], ["Cd", "4e", 0, 0, 0.401], ["Te", "2c", 0, 0.5, 0.25], ["Te", "4f", 0, 0.5, 0.0484], ["Te", "4f", 0, 0.5, 0.6491]], "relaxed_in": "r²SCAN+rVV10", "starting_structure": "a calculated one, made by putting other elements into a structure from the Materials Project or the Crystallography Open Database and relaxing it with the learned potential PET-OMat"}, "values": {"powder_d_pm_per_V": null, "largest_d_with_pump_and_harmonic_polarised_alike_pm_per_V": null}, "ground_state": {"method": "r²SCAN+rVV10", "program": "dft", "energy_above_hull_meV_per_atom": 4, "magnetic_order": "none"}, "notes_on_the_results": {"notes": ["This run failed a check, so its figures are only in these notes, as calculated, and aren't given as values. In r²SCAN+rVV10 the least direct gap is only 0.66 eV, under our limit of 0.7 eV, below which a response of third order depends strongly on the gap, and may not be converged.", "d = χ⁽²⁾/2 in pm/V, with x, y and z along a, b and c: d₃₁ = −147, and symmetry gives the rest.", "Kurtz and Perry's root mean square over orientations, as for a powder, is 124 pm/V. With the pump and its harmonic polarised alike, d reaches 170 pm/V, at θ = 55° from z and φ = 0° from x.", "The electrons' refractive index at low frequency is 3.011 for light polarised across c and 2.874 along it. Miller's ratio, the powder's d over the cube of the mean susceptibility of 7.80, is 0.263 pm/V. The run bounds its own numerical error at 0.04 pm/V in an entry of d."]}, "run_times": {"this_property": ["r²SCAN DFPT Raman tensors and χ⁽²⁾ with their ground state (10 atoms, 25 k-points, 200-point k-mesh for the density and further k-points of its own for the field's response): 12 min on 16 vCPUs (AMD EPYC)."]}}